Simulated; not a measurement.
{"formula": "Ti6MnCo5", "space_group": "Immm", "property": "relaxed structure and formation energy", "method": {"name": "r²SCAN", "program": "dft", "known_error": "On magnetic metals in our tests, it missed measured formation enthalpies by 0.08 eV per atom and volumes by 2% on average. Its competing phases and elements may have used any of our builds. Put on one zero, their energies agreed within 0.13 meV per atom in nine of ten, but about one magnetic run in fifty ended in another state."}, "notes": ["A learned potential took the relaxation's first steps, and DFT finished it. No distortion of lower symmetry was looked for, except any that an order of spins or orbitals brings, so the crystal may be unstable against one.", "The hull is built from a list of measured and predicted phases of these elements, in the same method. Most of those were relaxed by a learned potential and then loosely by DFT, which in a few left the potential's cell as it was.", "In our tests the cohesive energies of 22 transition metals missed by 0.4 eV per atom on average, and a compound carries its elements' errors in proportion.", "The states at the Fermi level are averaged over about 0.1 eV.", "A label such as Ti1 counts that element's sites, in the structure's order.", "The formation energy is relative to ω-Ti (lower in r²SCAN than its usual form), antiferromagnetic δ-Mn (lower in r²SCAN than its usual form) and ferromagnetic fcc Co (lower in r²SCAN than its usual form).", "Our list of phases has no other structure of this formula, so none was compared.", "r²SCAN puts the magnetic metals Cr, Fe and Co too low in energy beside many of their compounds, so one that has been made can seem unstable, most of all where that element is among its competing phases. In our tests, the formation energies of CoSb, Co₂P, Zr₂Co, HfCo₂, FeGe, FeSi and Cr₃Si lay about 0.1 to 0.2 eV per atom above measured ones, but those of Pt's alloys with Cr or Fe (CrPt₃, FePt, FePt₃ and Fe₃Pt) lay about as far below.", "r²SCAN can give a metal moments that are too large, or that the real one lacks, and can choose the wrong order."], "structure": {"cell": {"a": 4.22, "b": 5.951, "c": 12.651}, "sites": [["Ti", "4g", 0, 0.2462, 0], ["Ti", "8l", 0, 0.2522, 0.335], ["Mn", "2b", 0, 0.5, 0.5], ["Co", "2c", 0.5, 0.5, 0], ["Co", "4i", 0, 0, 0.1668], ["Co", "4j", 0.5, 0, 0.3329]], "relaxed_in": "r²SCAN", "before_relaxation": {"source": "a calculated one from the Alexandria database", "space_group": "Immm", "cell": {"a": 4.206, "b": 5.945, "c": 12.612}, "sites": [["Ti", "4g", 0, 0.2475, 0], ["Ti", "8l", 0, 0.2514, 0.3346], ["Mn", "2b", 0, 0.5, 0.5], ["Co", "2c", 0.5, 0.5, 0], ["Co", "4i", 0, 0, 0.1666], ["Co", "4j", 0.5, 0, 0.3316]]}}, "values": {"formation_energy_eV_per_atom": -0.368, "energy_above_hull_meV_per_atom": 1, "cohesive_energy_eV_per_atom": 4.95, "band_gap_eV": 0.0, "states_at_fermi_level_per_eV_per_atom": 0.55, "unenhanced_sommerfeld_coefficient_mJ_per_K2_per_mol_of_atoms": 1.31, "density_g_per_cm3": 6.66, "volume_Å3_per_atom": 13.24, "magnetic_order": "ferromagnetic", "kind_of_order_is_decided_in_this_method": true, "net_moment_μB_per_formula_unit": 3.74, "dimensions_of_bonding": 3, "is_polar": false, "nearest_neighbours_Å": {"Ti–Mn": 2.56, "Ti–Co": 2.57}, "neighbours": {"Ti1": "2 Mn at 2.57 Å, 6 Co (2 at 2.57 and 4 at 2.60 Å) and 6 Ti (1 at 2.93, 4 at 2.97 and 1 at 3.02 Å)", "Ti2": "1 Mn at 2.56 Å, 7 Co (3 at 2.57, 3 at 2.59 and 1 at 2.60 Å) and 6 Ti at 2.95 to 3.01 Å", "Mn": "8 Ti (4 at 2.56 and 4 at 2.57 Å) and 6 Co at 2.98 Å", "Co1": "8 Ti (4 at 2.57 and 4 at 2.60 Å), 2 Mn at 2.98 Å and 4 Co at 2.99 Å", "Co2": "8 Ti (6 at 2.57 and 2 at 2.60 Å), 4 Co at 2.98 Å and 2 Mn at 2.98 Å", "Co3": "8 Ti (6 at 2.59 and 2 at 2.60 Å) and 6 Co (4 at 2.98 and 2 at 2.99 Å)"}, "lowest_mixture_of_other_formulas": [{"formula": "Ti5MnCo4", "space_group": "P4/mmm", "share_of_atoms": 0.833, "formation_energy_eV_per_atom": -0.361, "structure_is_from": "Alexandria"}, {"formula": "TiCo", "space_group": "Pm-3m", "share_of_atoms": 0.167, "formation_energy_eV_per_atom": -0.408, "structure_is_from": "the Materials Project"}], "energy_above_that_mixture_meV_per_atom": 1}, "notes_on_the_results": {"notes": ["The relaxed crystal is itself among the listed phases, one from Alexandria."]}, "run_times": {"relaxation_and_ground_state": ["The learned potential PET-OMat, first guess at the structure, which DFT may not use (12 atoms): 7 s on 4 vCPUs (AMD EPYC).", "r²SCAN single point, 2 runs (12 atoms): 17 s (320 k-points, light settings) and 18 s (64 k-points, spin-polarised) on 4 vCPUs (AMD EPYC).", "r²SCAN single point, 43 runs (spin-polarised): from 7 s (12 atoms, 432 k-points, light settings) to 81 s (24 atoms, 216 k-points, light settings) on 16 vCPUs, summing to 23 min.", "r²SCAN relaxation, 8 runs (spin-polarised): from 22 s (12 atoms, 243 k-points, 5 steps) to 2.8 min (48 atoms, 84 k-points, 5 steps) on 16 vCPUs (AMD EPYC), summing to 7.7 min.", "r²SCAN single point, 2 runs (12 atoms, spin-polarised, light settings): 25 s (243 k-points) and 42 s (320 k-points) on 16 vCPUs (AMD EPYC).", "r²SCAN single point with band energies (12 atoms, 540 k-points, bands at 235 k-points, spin-polarised): 37 s on 16 vCPUs (AMD EPYC).", "Together these used 8.8 vCPU-hours."]}}